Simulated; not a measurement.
{"formula": "Ba2In", "space_group": "I4/mmm", "property": "Bader charges", "method": {"name": "r²SCAN, with Bader's analysis of the density", "program": "our DFT code", "known_error": "In our tests on over 100 crystals, our DFT code's and VASP's mean charges of an element differed by 0.01 e in the median, and by about 0.3 e at most, in perchlorates, where our DFT code's match a calculation with all the electrons."}, "notes": ["A Bader charge is not an oxidation state: in a salt it's usually smaller, and in an alloy it also counts how the atoms share the space.", "Our own script averages the atoms' charges, and gives any maximum of the density on a bond between two like atoms of a non-metal or metalloid to those atoms."], "caution": "Some of these results are doubtful; see the notes after them.", "values": {"mean_charges_e": null}, "structure": {"cell": {"a": 4.311, "c": 15.74}, "sites": [["Ba", "4e", 0, 0, 0.3733], ["In", "2a", 0, 0, 0]], "relaxed_in": "r²SCAN", "starting_structure": "a calculated one from the Alexandria database"}, "ground_state": {"method": "r²SCAN", "program": "our DFT code", "energy_above_hull_meV_per_atom": 25, "magnetic_order": "antiferromagnetic"}, "notes_on_the_results": {"notes": ["A run for this analysis departs from the ground state's: a moment differs by 0.24 μB. So one of the two isn't converged, or they are in different states. For that reason its figures, which follow, don't count as the crystal's values.", "Bader charges, in e, as each element's mean: Ba +0.87 and In −1.75.", "The atoms' regions have mean volumes, in Å³, of: Ba 43.1 and In 60.1.", "The remaining notes are on the crystal's structure and ground state.", "Another structure of this formula, one from the Materials Project in space group Pnma, lies 15 meV per atom below the crystal.", "Only some starts reach its moments, and DFT often gives such a metal moments that the real one lacks, so this one's may not be real."]}, "run_times": {"this_property": ["Our DFT code, r²SCAN single point with Bader charges, 2 runs (6 atoms, 864 k-points, spin-polarised): 59 to 76 s each on 16 vCPUs (AMD EPYC)."]}}